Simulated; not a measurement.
{"formula": "HfTi3Zn2", "space_group": "P4/mmm", "property": "electric field gradients and quadrupole couplings", "method": {"name": "r²SCAN", "program": "dft", "known_error": "In our tests on 74 crystals, none a known magnet or with a U, 83 quadrupole couplings lay typically 10% from the measured ones, but small ones can be far off, and in four salts with nearly degenerate d orbitals Fe's Mössbauer splittings were mostly 1.6 to 3 times too large."}, "notes": ["The gradients are for atoms at rest. Vzz is the tensor's principal value of largest size. A coupling is the size of eQVzz/h, for the isotope's tabulated quadrupole moment Q (Stone, IAEA, INDC(NDS)-0833, 2021). A site's number counts its element's sites in the structure's order.", "Spin–orbit coupling is left out, which can move the gradients at and beside Hf. In our tests it moved some heavy elements' by next to nothing, and Bi's in Bi₂Se₃ by over half.", "The gradients are those of the magnetic state, whose order, uneven filling of the orbitals or slight distortion can give a site a gradient or an asymmetry that the structure's symmetry forbids. Where it makes a site's atoms differ, the largest is given. An NQR line leaves out the hyperfine field of that order, which would split it.", "The remaining notes are on the crystal's structure and ground state.", "r²SCAN can give a metal moments that are too large, or that the real one lacks, and can choose the wrong order."], "caution": "Some of these results are doubtful; see the notes after them.", "values": {"sites": {"Hf": {"Vzz_1e21_V_per_m2": -8.63, "asymmetry": 0.0, "isotope": "177Hf", "quadrupole_coupling_size_MHz": 703, "highest_NQR_line_MHz": 151}, "Ti1": {"Vzz_1e21_V_per_m2": 0.73, "asymmetry": 0.0, "isotope": "49Ti", "quadrupole_coupling_size_MHz": 4.35, "highest_NQR_line_MHz": 0.933}, "Ti2": {"Vzz_1e21_V_per_m2": 1.1, "asymmetry": 0.0, "isotope": "49Ti", "quadrupole_coupling_size_MHz": 6.54, "highest_NQR_line_MHz": 1.4}, "Zn": {"Vzz_1e21_V_per_m2": -2.28, "asymmetry": 0.0, "Vzz_axis": "along c", "isotope": "67Zn", "quadrupole_coupling_size_MHz": 6.73, "highest_NQR_line_MHz": 2.02}}}, "structure": {"cell": {"a": 3.002, "c": 11.269}, "sites": [["Hf", "1a", 0, 0, 0], ["Ti", "1d", 0.5, 0.5, 0.5], ["Ti", "2h", 0.5, 0.5, 0.1881], ["Zn", "2g", 0, 0, 0.3444]], "relaxed_in": "r²SCAN", "starting_structure": "a calculated one from the Alexandria database"}, "ground_state": {"method": "r²SCAN", "program": "dft", "energy_above_hull_meV_per_atom": 53, "magnetic_order": "ferromagnetic", "kind_of_order_is_decided_in_this_method": false}, "notes_on_the_results": {"notes": ["At Hf, Ti1 and Ti2, a coarser mesh of k-points may change the gradient by up to a quarter, or by 0.04 × 10²¹ V/m² where it is small.", "The remaining notes are on the crystal's structure and ground state.", "Another structure of this formula, one from OQMD in space group P4mm, lies 41 meV per atom below the crystal.", "The magnetic order is undecided, since the lowest states are too close to rank with confidence."]}, "run_times": {"this_property": ["r²SCAN single point with electric field gradients, 2 runs (6 atoms, spin-polarised): 3.2 min (1,800 k-points) and 6.3 min (3,610 k-points) on 16 vCPUs (Intel Xeon)."]}}